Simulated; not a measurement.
{"formula": "Na2Zn3F8", "space_group": "C2/m", "property": "elastic stiffness", "method": {"name": "r²SCAN, from the stresses under strains of about 1% with the atoms relaxed, at 0 K", "program": "dft", "known_error": "In our tests of r²SCAN on semiconductors and insulators without moments, the bulk modulus was typically 6% from the measured one (167 crystals), and the shear modulus 4%, mostly too high (57)."}, "notes": ["The constants are the independent ones, in Voigt's notation, with x along a and y in the plane of a and b.", "The first three moduli are a polycrystal's, as Hill's means of Reuss's and Voigt's bounds, and they give the sound speeds and the Debye temperature. The hydrostatic bulk modulus is a single crystal's, in the limit of zero pressure. The minimum conductivity is Cahill's estimate of what vibrations alone would carry in the same solid fully disordered, at high temperature, and isn't the crystal's.", "An elastically stable crystal can still have unstable vibrations.", "The remaining notes are on the crystal's structure and ground state.", "The gap of a halide in r²SCAN is typically 25 to 35% too narrow, by our tests."], "values": {"bulk_modulus_GPa": 55.8, "shear_modulus_GPa": 20.4, "young_modulus_GPa": 54.5, "poisson_ratio": 0.34, "elastically_stable": true, "elastic_constants_GPa": {"C11": 78.8, "C12": 32.3, "C13": 39.8, "C22": 101, "C23": 48.6, "C33": 89.8, "C44": 23.8, "C55": 21.7, "C66": 12.2, "C15": -1.3, "C25": -2.7, "C35": -10.3, "C46": -1.1}, "density_g_per_cm3": 3.91, "hydrostatic_bulk_modulus_GPa": 54.8, "bulk_modulus_bounds_GPa": [54.8, 56.8], "shear_modulus_bounds_GPa": [19.2, 21.5], "universal_anisotropy_index": 0.62, "bulk_over_shear_modulus": 2.74, "young_moduli_along_x_y_z_GPa": [59.2, 72.8, 54.2], "linear_compressibilities_along_x_y_z_per_TPa": [8.06, 4.82, 5.37], "longitudinal_sound_speed_km_per_s": 4.61, "transverse_sound_speed_km_per_s": 2.28, "mean_sound_speed_km_per_s": 2.56, "debye_temperature_K": 325, "minimum_lattice_thermal_conductivity_W_per_m_K": 0.93}, "structure": {"cell": {"a": 11.067, "b": 6.196, "c": 5.209, "beta": 110.38}, "sites": [["Na", "4i", 0.277, 0, 0.8441], ["Zn", "2a", 0, 0, 0], ["Zn", "4h", 0, 0.2622, 0.5], ["F", "4i", 0.1023, 0, 0.4154], ["F", "4i", 0.3926, 0, 0.5638], ["F", "8j", 0.1085, 0.2221, 0.8969]], "relaxed_in": "r²SCAN", "starting_structure": "a calculated one from the Alexandria database"}, "ground_state": {"method": "r²SCAN", "program": "dft", "energy_above_hull_meV_per_atom": 20, "magnetic_order": "none"}, "run_times": {"this_property": ["r²SCAN relaxation in a fixed cell for the elastic constants, 9 runs (13 atoms, 135 k-points): from 14 s (4 steps) to 58 s (3 steps) on 4 vCPUs, summing to 5.1 min."]}}